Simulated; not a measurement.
{"formula": "NiMn3Cr2(PO4)6", "space_group": "P1", "property": "effective masses", "method": {"name": "r²SCAN+U without spin–orbit coupling or phonons, as the bare bands' conductivity masses, averaged over each edge's carriers at 300 K", "program": "The DFT code and BoltzTraP2 26.3.1"}, "notes": ["A carrier's mass is the harmonic mean over directions.", "The distance to the next band is the least at one k-point, among the states within 0.1 eV of the edge.", "A density-of-states mass is that of one band with both spins which would hold as many carriers.", "The moments are held in their order, which a real crystal may have lost at 300 K. Another order, even of nearly the same energy, can halve or double a heavy mass.", "These masses can depend strongly on the U, and with the same U two codes differed by a quarter in one of our tests. Real carriers in such a crystal may hop as small polarons, which are left out.", "Coordinates of k are in the reciprocal axes of the conventional cell.", "The remaining notes are on the crystal's structure and ground state.", "In our tests on oxides, the gap in r²SCAN with a U missed measured ones by 0.5 eV on average, and was about as often too wide as too narrow.", "r²SCAN+U can choose the wrong magnetic order, or give one to a crystal that really has none.", "With a U, an order of the d orbitals can distort a crystal far more than it really does."], "caution": "Some of these results are doubtful; see the notes after them.", "structure": {"cell": {"a": 8.215, "b": 8.224, "c": 8.322, "alpha": 61.98, "beta": 62.04, "gamma": 62}, "sites": [["Ni", "1a", 0, 0, 0], ["Mn", "1a", 0.2072, 0.218, 0.2167], ["Mn", "1a", 0.4994, 0.5037, 0.4994], ["Mn", "1a", 0.7174, 0.7071, 0.7177], ["Cr", "1a", 0.3595, 0.3555, 0.3595], ["Cr", "1a", 0.8554, 0.8596, 0.8581], ["P", "1a", 0.1077, 0.4059, 0.8055], ["P", "1a", 0.3161, 0.8979, 0.6128], ["P", "1a", 0.402, 0.8156, 0.112], ["P", "1a", 0.6058, 0.3118, 0.9034], ["P", "1a", 0.8091, 0.1065, 0.4072], ["P", "1a", 0.9026, 0.6097, 0.3069], ["O", "1a", 0.0478, 0.2494, 0.8293], ["O", "1a", 0.1071, 0.4433, 0.2982], ["O", "1a", 0.1095, 0.9114, 0.7568], ["O", "1a", 0.1769, 0.377, 0.9564], ["O", "1a", 0.2508, 0.8371, 0.0467], ["O", "1a", 0.2682, 0.4315, 0.5973], ["O", "1a", 0.3137, 0.1022, 0.4624], ["O", "1a", 0.3516, 0.9743, 0.1874], ["O", "1a", 0.3643, 0.7465, 0.5252], ["O", "1a", 0.4246, 0.6051, 0.2722], ["O", "1a", 0.4467, 0.2975, 0.1073], ["O", "1a", 0.4692, 0.8382, 0.6992], ["O", "1a", 0.5313, 0.3696, 0.7404], ["O", "1a", 0.6004, 0.2714, 0.4283], ["O", "1a", 0.6093, 0.8003, 0.9661], ["O", "1a", 0.6838, 0.4601, 0.874], ["O", "1a", 0.7417, 0.5319, 0.3584], ["O", "1a", 0.7551, 0.1066, 0.9141], ["O", "1a", 0.7852, 0.9545, 0.6138], ["O", "1a", 0.8359, 0.0489, 0.25], ["O", "1a", 0.8714, 0.6846, 0.4542], ["O", "1a", 0.9178, 0.7546, 0.102], ["O", "1a", 0.9477, 0.6138, 0.7863], ["O", "1a", 0.9657, 0.1756, 0.3758]], "relaxed_in": "r²SCAN+U (U = 2.4 eV on Ni, 1.7 eV on Mn and 1 eV on Cr)", "starting_structure": "a calculated one from the Alexandria database"}, "values": {"electron_mass_mₑ": 12, "electron_masses_by_direction_mₑ": {"at 13° from [01−1]": 7.5, "at 26° from [1−1−1]": 15, "at 4° from [110]": 22}, "electron_density_of_states_mass_mₑ": 6.2, "effective_density_of_conduction_states_at_300_K_per_cm3": 3.9e+20, "conduction_bottom_at": "zone-boundary point k = (0.5, 0, 0.5)", "distance_to_the_next_conduction_band_of_its_spin_eV": 0.01, "distance_to_the_conduction_bottom_of_the_other_spin_eV": 0.61, "hole_mass_mₑ": 3.2, "hole_masses_by_direction_mₑ": {"at 5° from [11−1]": 2.0, "at 7° from [1−1−1]": 3.9, "at 8° from [1−11]": 6.0}, "hole_density_of_states_mass_mₑ": 2.5, "effective_density_of_valence_states_at_300_K_per_cm3": 9.7e+19, "valence_top_at": "zone-boundary point k = (0.5, 0.5, 0)", "distance_to_the_next_valence_band_of_its_spin_eV": 0.26, "distance_to_the_valence_top_of_the_other_spin_eV": 0.75}, "ground_state": {"method": "r²SCAN+U", "program": "dft", "energy_above_hull_meV_per_atom": 86, "magnetic_order": "ferrimagnetic", "kind_of_order_is_decided_in_this_method": false}, "notes_on_the_results": {"notes": ["The gap of these bands, 0.77 eV, is well under HSE06's, 2.00, but HSE06 can overstate the gaps of such compounds, so either may be the nearer.", "The remaining notes are on the crystal's structure and ground state.", "The crystal's relaxation began in space group R3 with 36 atoms in the primitive cell, and didn't keep that symmetry.", "The magnetic order is undecided, since the lowest states are too close to rank with confidence.", "The gap depends on the order: in r²SCAN+U and on the same k-points, another state, with opposed spins and no net moment, has a gap that is 0.19 eV wider."], "on_the_method": {"known_error": "We have no test on magnets or on bands as narrow as its electrons' and holes', whose masses depend strongly on the functional and the U, and whose real carriers often hop as small polarons."}}, "run_times": {"this_property": ["r²SCAN+U single point with band energies, 5 runs (36 atoms, 144 k-points, spin-polarised): from 2.4 min (bands at 63 k-points) to 6.8 min (bands at 320 k-points) on 16 vCPUs (AMD EPYC), summing to 24 min.", "BoltzTraP2, band interpolation and Boltzmann transport (36 atoms, 5 bands, 413 irreducible k-points): 6 s on 4 vCPUs (AMD EPYC).", "Together these used 6.5 vCPU-hours."]}}